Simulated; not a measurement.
{"material": "amorphous SiO₂/largely crystalline HfO₂ with an oxide layer of 75% Zr and 25% Al", "family": "dipole layers between amorphous silica and largely crystalline hafnia", "design": {"dopant": "Zr", "codopant": "Al", "share": 25}, "added_cations_1e14_per_cm2": {"Al": 1.81, "Zr": 5.44}, "method": "Learned potentials made this structure. NEP89 quenched the two films, and PET-MAD relaxed them, and then, with every mass set to 25 u, melted the middle of the stack at 5000 K, held it at 3200 K for 4.5 ps, cooled it to 1400 K in 9 ps and then to 100 K, and relaxed it. r²SCAN at 500 eV (PAW, Γ point, dipole correction) then relaxed it for up to 12 steps, towards 0.12 eV/Å. Atoms tagged 0 stayed where the potentials put them, and those tagged 2 moved as one body. The undoped stacks' and crystalline oxides' values were calculated beforehand in the DFT code, with the same PAW files. A threshold shift is the vacuum step of a blank, which is the same stack with a layer of HfO₂, less this stack's.", "check_against_measurements": "This method missed its check: for six elements, differences between mean shifts were 0.32 V off, where 0.25 was allowed and predicting no change gives 0.44. That supports a large change's direction, and not its size. The other quantities are unchecked. Measured with Al alone, in other stacks: +40 mV for each 10¹⁴/cm² (Suarez-Segovia et al., IEEE Electron Device Letters), and +0.12 V for 0.56 nm of its oxide (Zheng et al., IEEE Transactions on Electron Devices, 2022). No measured shift was compared for Zr.", "limits": "There is no silicon channel, gate metal or fixed charge, and the layer was put at the interface by hand. The potentials have no explicit long-range electrostatics. PET-MAD's energies favour large dipoles more than r²SCAN's do, so it probably exaggerates differences between layers. The slab's free faces can set its gap. The melt's height is fixed by an assumed volume for each oxide, which the added thickness mostly repeats.", "note": "This is one small glass. Its step scatters from glass to glass by 0.6 to 1.2 V, depending on the layer, so only the mean of many is a prediction. A state's shares are as the DFT code divides it among the atoms, and another division would give other shares.", "zero_of_the_shifts": "The blank only adds HfO₂ to HfO₂, which should shift nothing, yet its vacuum step lies 0.26 ± 0.05 V from that of the stack with no layer, for an unknown cause. So the zero of these shifts is unsure by about that much, and those from the blank were mostly more negative than the measured ones. This layer's mean shift is negative from the blank and positive from the stack with no layer, so the calculation doesn't show which way it moves a threshold.", "threshold_shift_of_all_cells_V": {"mean": -0.049, "standard_error": 0.066, "cells": 128, "mean_from_the_stack_with_no_layer": 0.216}, "r2SCAN": {"vacuum_step_hafnia_less_silica_eV": -0.16, "slab_gap_eV": 3.307, "highest_filled_state_shares": {"Si": 0.0, "O": 0.95, "Hf": 0.03, "Al": 0.0, "Zr": 0.02}, "lowest_empty_state_shares": {"Si": 0.47, "O": 0.53, "Hf": 0.0, "Al": 0.0, "Zr": 0.0}, "threshold_shift_V": -1.107, "largest_force_left_eV_per_angstrom": 0.211, "dopants": {"Al": {"effective_coordination_number": 4.36, "oxygen_bond_angstrom": 1.827, "share_of_its_oxygens_on_Si": 0.11, "share_of_its_oxygens_on_Hf": 0.67}, "Zr": {"effective_coordination_number": 4.94, "oxygen_bond_angstrom": 2.077, "share_of_its_oxygens_on_Si": 0.44, "share_of_its_oxygens_on_Hf": 0.4}}, "Si_O_Si_bridges": 41, "oxygens_on_one_Si": 14, "O_O_bonds": 0}, "structure_from_the_learned_potentials": {"cell_angstrom": [10.5, 10.5, 29.0], "elements": "Si O Si O O O O O O Si O O Si O O O Si O O O Si O O O Si O O O O O Si O Si Si Si Si Si Si O O O O O Si Si O O O Si O O Si O Si Si O O Si O Si O O O O Si O O O O O Si O O O O Hf O O O O Hf O O Hf O Hf Hf O O O O O Hf O Hf O Hf O Hf Hf Hf O Hf O Hf O Hf O Hf O O Hf O O Hf O Hf O O O O O O Hf Hf Hf Hf O O O O Hf O O O O O O O O O Hf O O Al O Zr Zr O O O O O Zr O O Zr Zr O O O O O Zr O Al O", "tags": "11010110011110111000000011111010111100011100100100101001100110111001000112222112122212121111211211121212221122211211221112111221122222221111221211111111111111111111111", "positions_angstrom": [[7.823, 4.429, 12.145], [7.897, 6.023, 12.536], [9.562, 9.841, 6.463], [9.138, 8.747, 12.914], [8.583, 8.67, 5.854], [8.588, 3.53, 13.203], [2.242, 1.341, 11.91], [3.155, 3.699, 8.018], [9.185, 4.072, 5.758], [3.508, 7.034, 10.846], [9.422, 1.69, 9.448], [10.019, 0.369, 11.586], [7.8, 8.764, 9.526], [2.905, 9.26, 7.75], [4.07, 0.237, 9.547], [6.239, 4.116, 11.878], [2.754, 9.74, 9.306], [1.441, 1.63, 7.453], [7.373, 2.01, 5.937], [2.531, 6.176, 7.468], [7.741, 3.559, 6.389], [5.068, 5.57, 7.747], [2.299, 7.861, 5.527], [6.284, 1.317, 8.209], [9.966, 10.19, 13.074], [1.493, 2.801, 9.77], [9.269, 9.508, 9.491], [4.979, 7.174, 11.462], [9.715, 9.049, 18.679], [8.574, 0.166, 7.479], [0.448, 7.982, 18.556], [7.752, 3.458, 8.044], [5.664, 0.609, 9.565], [8.46, 2.95, 9.406], [5.268, 2.81, 11.657], [2.366, 0.606, 13.367], [7.122, 0.737, 6.952], [2.515, 6.272, 5.85], [0.587, 4.054, 7.473], [5.86, 1.232, 18.018], [5.047, 2.063, 13.029], [3.414, 5.784, 9.8], [2.121, 0.061, 5.549], [1.067, 1.28, 5.884], [8.84, 7.325, 12.066], [4.037, 5.784, 5.373], [10.129, 0.573, 5.55], [1.255, 10.416, 9.588], [3.575, 5.255, 8.302], [0.416, 9.106, 6.974], [8.427, 3.984, 10.583], [7.108, 8.424, 6.553], [10.268, 6.592, 11.907], [5.492, 5.781, 6.187], [1.964, 9.177, 6.424], [6.595, 9.814, 9.86], [3.85, 3.203, 10.962], [1.657, 3.068, 8.19], [7.347, 8.009, 8.113], [2.276, 2.84, 11.226], [8.025, 7.705, 10.703], [6.373, 9.893, 6.394], [2.906, 8.42, 10.224], [1.493, 3.942, 12.06], [10.197, 0.223, 10.01], [0.985, 2.749, 5.175], [1.237, 5.369, 5.302], [6.063, 1.815, 10.595], [6.233, 7.219, 5.921], [6.572, 4.59, 5.861], [0.334, 4.105, 5.872], [6.046, 7.865, 14.185], [9.472, 0.83, 14.091], [2.325, 8.15, 22.004], [0.562, 3.216, 23.819], [4.074, 7.036, 22.291], [5.819, 5.63, 21.805], [7.48, 9.431, 19.658], [4.161, 1.533, 20.109], [7.578, 0.409, 23.756], [5.89, 0.145, 19.74], [4.07, 3.22, 23.818], [0.568, 0.407, 23.762], [4.067, 1.785, 22.293], [5.677, 0.724, 15.313], [0.574, 7.033, 22.298], [9.454, 5.512, 19.666], [7.566, 3.219, 23.815], [7.318, 9.561, 16.826], [3.861, 8.984, 16.58], [1.743, 9.016, 19.07], [3.733, 6.083, 18.039], [9.316, 4.369, 23.392], [3.528, 2.631, 16.554], [5.643, 5.936, 19.324], [2.312, 0.373, 21.808], [9.117, 0.266, 19.72], [1.37, 7.556, 17.202], [0.252, 2.796, 18.488], [2.316, 4.368, 23.393], [2.394, 0.331, 19.722], [5.818, 2.901, 21.998], [7.708, 8.071, 18.096], [4.066, 5.66, 23.759], [0.564, 1.783, 22.29], [4.08, 8.468, 23.819], [7.384, 4.184, 17.068], [0.613, 6.921, 19.919], [5.819, 4.37, 23.387], [7.573, 8.469, 23.817], [5.824, 8.153, 21.996], [3.662, 8.077, 18.33], [0.525, 1.309, 20.18], [9.317, 5.629, 21.812], [2.32, 5.366, 19.536], [1.203, 4.781, 17.746], [9.327, 9.621, 23.388], [9.327, 8.151, 22.004], [3.596, 3.986, 19.708], [2.418, 1.8, 14.47], [9.628, 6.788, 17.938], [0.578, 8.466, 23.825], [5.686, 7.899, 18.578], [4.39, 2.734, 18.384], [0.246, 5.674, 16.226], [7.569, 1.785, 22.286], [5.826, 9.618, 23.388], [7.027, 6.114, 17.588], [2.168, 1.692, 18.268], [5.821, 0.376, 21.805], [7.565, 5.661, 23.764], [7.574, 7.036, 22.292], [4.07, 0.409, 23.761], [2.315, 2.897, 22.007], [9.322, 0.376, 21.801], [2.31, 5.625, 21.809], [5.896, 3.79, 15.857], [7.505, 1.431, 20.245], [3.906, 6.827, 20.242], [8.978, 4.721, 15.94], [0.568, 5.658, 23.769], [2.325, 9.618, 23.393], [9.391, 1.384, 18.22], [9.316, 2.903, 21.999], [2.0, 1.612, 16.28], [3.483, 7.666, 14.496], [5.02, 9.357, 14.932], [4.514, 2.959, 14.763], [2.702, 6.58, 12.192], [8.932, 3.974, 18.572], [1.089, 9.955, 13.472], [4.098, 9.651, 19.601], [1.621, 10.386, 16.165], [1.946, 8.639, 15.393], [0.587, 4.456, 14.615], [7.986, 2.214, 16.165], [1.099, 5.643, 13.04], [4.707, 6.571, 13.402], [7.634, 6.569, 20.068], [0.564, 4.225, 20.063], [0.737, 7.033, 14.729], [4.12, 4.725, 13.932], [0.447, 2.498, 16.409], [9.497, 2.757, 14.916], [5.959, 4.014, 18.655], [6.916, 0.805, 16.554], [3.584, 10.102, 13.686]]}, "structure_after_r2SCAN": {"cell_angstrom": [10.5, 10.5, 29.0], "elements": "Si O Si O O O O O O Si O O Si O O O Si O O O Si O O O Si O O O O O Si O Si Si Si Si Si Si O O O O O Si Si O O O Si O O Si O Si Si O O Si O Si O O O O Si O O O O O Si O O O O Hf O O O O Hf O O Hf O Hf Hf O O O O O Hf O Hf O Hf O Hf Hf Hf O Hf O Hf O Hf O Hf O O Hf O O Hf O Hf O O O O O O Hf Hf Hf Hf O O O O Hf O O O O O O O O O Hf O O Al O Zr Zr O O O O O Zr O O Zr Zr O O O O O Zr O Al O", "tags": "11010110011110111000000011111010111100011100100100101001100110111001000112222112122212121111211211121212221122211211221112111221122222221111221211111111111111111111111", "positions_angstrom": [[7.563, 4.401, 12.098], [7.724, 5.967, 12.496], [9.562, 9.841, 6.463], [8.936, 8.648, 12.882], [8.583, 8.67, 5.854], [8.206, 3.401, 13.139], [2.092, 1.225, 11.884], [3.155, 3.699, 8.018], [9.185, 4.072, 5.758], [3.433, 7.007, 10.898], [9.381, 1.676, 9.458], [9.837, 0.315, 11.56], [7.785, 8.733, 9.532], [2.905, 9.26, 7.75], [4.039, 0.223, 9.511], [5.967, 4.13, 11.83], [2.728, 9.72, 9.313], [1.441, 1.63, 7.453], [7.373, 2.01, 5.937], [2.531, 6.176, 7.468], [7.741, 3.559, 6.389], [5.068, 5.57, 7.747], [2.299, 7.861, 5.527], [6.284, 1.317, 8.209], [9.668, 10.123, 13.035], [1.386, 2.749, 9.729], [9.252, 9.463, 9.449], [4.845, 7.111, 11.666], [9.022, 8.905, 18.558], [8.574, 0.166, 7.479], [-0.198, 7.871, 18.471], [7.752, 3.458, 8.044], [5.63, 0.588, 9.564], [8.446, 2.951, 9.406], [5.043, 2.787, 11.631], [2.056, 0.522, 13.369], [7.122, 0.737, 6.952], [2.515, 6.272, 5.85], [0.587, 4.054, 7.473], [5.227, 1.115, 17.969], [4.69, 2.14, 13.029], [3.453, 5.796, 9.795], [2.121, 0.061, 5.549], [1.067, 1.28, 5.884], [8.764, 7.197, 12.05], [4.037, 5.784, 5.373], [10.129, 0.573, 5.55], [1.212, 10.379, 9.594], [3.575, 5.255, 8.302], [0.416, 9.106, 6.974], [8.242, 3.955, 10.585], [7.108, 8.424, 6.553], [10.173, 6.444, 11.998], [5.492, 5.781, 6.187], [1.964, 9.177, 6.424], [6.591, 9.808, 9.861], [3.638, 3.158, 10.911], [1.657, 3.068, 8.19], [7.347, 8.009, 8.113], [2.089, 2.736, 11.217], [8.021, 7.616, 10.645], [6.373, 9.893, 6.394], [2.924, 8.411, 10.224], [1.208, 3.766, 12.034], [10.145, 0.187, 10.005], [0.985, 2.749, 5.175], [1.237, 5.369, 5.302], [5.892, 1.767, 10.651], [6.233, 7.219, 5.921], [6.572, 4.59, 5.861], [0.334, 4.105, 5.872], [5.731, 7.716, 14.351], [9.082, 0.732, 14.031], [1.63, 8.006, 21.889], [-0.133, 3.073, 23.704], [3.379, 6.893, 22.176], [5.125, 5.486, 21.69], [6.816, 9.296, 19.57], [3.481, 1.43, 20.043], [6.883, 0.266, 23.641], [5.222, -0.034, 19.655], [3.375, 3.077, 23.703], [-0.126, 0.264, 23.647], [3.373, 1.642, 22.178], [5.147, 0.713, 15.272], [-0.121, 6.89, 22.183], [8.785, 5.402, 19.536], [6.871, 3.076, 23.7], [6.537, 9.461, 16.718], [3.349, 8.901, 16.587], [1.008, 8.96, 19.056], [3.164, 5.966, 17.893], [8.621, 4.226, 23.278], [3.094, 2.592, 16.483], [4.88, 5.748, 19.117], [1.617, 0.229, 21.693], [8.442, 0.14, 19.602], [0.873, 7.473, 17.213], [-0.446, 2.672, 18.362], [1.621, 4.225, 23.278], [1.717, 0.252, 19.619], [5.123, 2.757, 21.883], [7.021, 7.935, 18.014], [3.372, 5.517, 23.644], [-0.131, 1.639, 22.176], [3.385, 8.325, 23.704], [6.78, 4.228, 16.736], [-0.042, 6.788, 19.824], [5.124, 4.227, 23.272], [6.879, 8.326, 23.702], [5.13, 8.009, 21.881], [2.949, 7.96, 18.293], [-0.168, 1.201, 20.025], [8.622, 5.486, 21.697], [1.672, 5.204, 19.471], [0.671, 4.63, 17.66], [8.632, 9.478, 23.273], [8.632, 8.007, 21.889], [3.205, 4.044, 19.654], [1.964, 1.747, 14.424], [9.073, 6.661, 17.798], [-0.116, 8.322, 23.71], [5.012, 7.764, 18.558], [3.789, 2.601, 18.365], [-0.218, 5.591, 16.15], [6.874, 1.642, 22.172], [5.132, 9.475, 23.273], [6.389, 6.084, 17.391], [1.612, 1.683, 18.186], [5.126, 0.233, 21.69], [6.87, 5.518, 23.65], [6.879, 6.892, 22.177], [3.376, 0.266, 23.646], [1.62, 2.754, 21.892], [8.628, 0.232, 21.686], [1.615, 5.481, 21.694], [5.462, 4.237, 15.212], [6.825, 1.287, 20.132], [3.149, 6.732, 20.111], [8.503, 4.65, 15.801], [-0.127, 5.514, 23.654], [1.63, 9.475, 23.278], [8.671, 1.251, 18.076], [8.621, 2.76, 21.884], [1.526, 1.542, 16.232], [3.186, 7.549, 14.515], [4.715, 9.246, 15.099], [3.973, 3.042, 14.678], [2.495, 6.552, 12.121], [8.307, 3.912, 18.366], [0.773, 9.894, 13.448], [3.398, 9.559, 19.499], [1.179, 10.306, 16.135], [1.603, 8.601, 15.284], [0.147, 4.32, 14.596], [7.333, 2.226, 16.036], [1.074, 5.434, 13.138], [4.433, 6.42, 13.545], [6.997, 6.432, 19.901], [-0.084, 4.083, 19.938], [0.491, 6.904, 14.73], [3.142, 4.713, 13.906], [-0.084, 2.344, 16.339], [9.008, 2.672, 14.854], [5.342, 3.895, 18.255], [6.345, 0.788, 16.541], [3.18, 9.97, 13.836]]}, "run_times": ["melt and quench of 2 cells with the learned potential PET-MAD, 64 runs (167 atoms): 2,811 to 7,148 s each on 4 vCPUs (AMD EPYC, Intel Xeon).", "r²SCAN relaxation, 128 runs (167 atoms): 130 to 963 s each on 16 vCPUs (AMD EPYC, Intel Xeon).", "HSE06 single point, 4 runs (167 atoms): 444 to 1,041 s each on 16 vCPUs (AMD EPYC, Intel Xeon)."]}